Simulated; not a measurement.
{"title": "Pt dissolved in NbSi₂", "series": ["Guests in NbSi₂, between the sites", "Guests in NbSi₂, on the Nb site", "Guests in NbSi₂, on the Si site", "Pt in silicides, between the sites", "Pt in silicides, on a metal's site", "Pt in silicides, on a non-metal's site"], "method": "Plane-wave PAW DFT in our DFT code, in a neutral periodic cell of the ideal crystal, of fixed size, at 0 K, with no zero-point energy or spin–orbit coupling. The learned potential PET-OMat-S 1.0 proposed starting structures, and gives none of the values. r²SCAN relaxed them with quicker settings: a 2×2×2 k-mesh, a smearing of 0.2 eV, coarser grids, larger cores for a host's late metals, and plane waves that fade out around 390 eV. r²SCAN's energies are single points at those structures, on a 5×5×5 mesh (interpolated from a coarser one) with that cutoff at 570 eV and a search for lower electronic and magnetic states, and are extrapolated from a smearing of 0.1 eV to none. PBEsol, RPBE and optB86b-vdW gave single points on the coarse mesh, with spin only where r²SCAN has moments and with those structures stretched to each one's own lattice, and take r²SCAN's correction for the mesh.", "definitions": "A solution energy is that of putting one guest atom in the crystal, and is positive where that costs energy. The guest comes from face-centred cubic Pt. A removed host atom goes to a reservoir at either of two limits. Each is where the host meets that pure element (body-centred cubic Nb; diamond-cubic Si) or, if that comes first, where the other element's vacancies cost nothing. Each method has its own limits, which are named as in r²SCAN. These are outer bounds, which ignore antisites, the host's other compounds and any that the guest would form. A relaxation volume is by how much the defect would swell the crystal at a fixed shape (which the bulk modulus also assumes), from the cell's pressure. The strain energy is roughly what that swelling would take off the solution energy, and hasn't been taken off. A route's highest saddle includes the making of any vacancy, and so is its activation energy in equilibrium, along its easiest direction. Routes and sites that aren't listed aren't compared, and may be lower.", "known_errors": "These solution energies haven't been checked against measurements. Interstitials' barriers in compounds haven't been checked against measurements. In compounds, activation energies were on average 51% off the measured ones, and 9 of 10 were too high. That misses our mark for the values. In tests, a final mesh 1.6 times as dense moved 9 solution energies by 0.03 eV on average (0.9% of their size, and 0.06 eV at most). Cells of twice the size moved 15 solution energies by 0.05 eV on average (1.4% of their size, and 0.19 eV at most). VASP in our DFT code's place moved 9 solution energies by 0.01 eV on average (0.3% of their size, and 0.03 eV at most).", "doubts": ["Some of these results are doubtful; see the notes after them."], "host": {"name": "NbSi₂", "structure": "CrSi₂ type", "space_group": "P6_222 (180)", "r²SCAN lattice constants, Å": [4.795, 4.795, 6.582], "r²SCAN bulk modulus, GPa": 185, "supercell": "162 sites, at least 13.16 Å from their images", "formation energy, eV per atom": {"r²SCAN": -0.53, "PBEsol": -0.66, "RPBE": -0.53, "optB86b-vdW": -0.53}, "r²SCAN mean Bader charges, e": {"Nb": 0.9, "Si": -0.45}, "r²SCAN chemical potentials, in eV from the pure elements'": {"Nb-rich": {"Nb": 0.0, "Si": -0.8}, "Si-rich": {"Nb": -1.6, "Si": 0.0}}}, "sites": {"on the Nb site": {"solution energy, eV": {"against pure Nb": {"r²SCAN": 1.91, "PBEsol": 1.66, "RPBE": 1.68, "optB86b-vdW": 1.7}, "Nb-rich": {"r²SCAN": 1.91, "PBEsol": 1.66, "RPBE": 1.68, "optB86b-vdW": 1.7}, "Si-rich": {"r²SCAN": 0.31, "PBEsol": -0.31, "RPBE": 0.1, "optB86b-vdW": 0.1}}, "agreement": "r²SCAN, PBEsol, RPBE and optB86b-vdW put its value against pure Nb from 1.66 to 1.91 eV, a spread of 13% of r²SCAN's value.", "in r²SCAN": {"guest's nearest atoms' distances, Å": {"Si": [2.62, 2.62, 2.62, 2.62, 2.78, 2.79, 2.79, 2.79, 2.96, 2.96], "Nb": [3.24, 3.24, 3.24, 3.24]}, "guest's Bader charge, e": -1.07, "guest's Bader volume, Å³": 20.0, "guest's moment, μB": 0.0, "relaxation volume, Å³": -2.4, "those distances in the perfect crystal, Å": {"Si": [2.61, 2.61, 2.61, 2.61, 2.74, 2.74, 2.74, 2.74, 2.84, 2.84], "Nb": [3.25, 3.25, 3.25, 3.25]}, "guest's distance from the site, Å": 0.0, "largest move of a host atom, Å": 0.12, "strain energy of the fixed cell, eV": 0.0, "atoms around the guest (x y z from it, Å)": "Si -1.23 0.64 -2.22; Si -1.23 -0.64 2.22; Si 1.24 0.64 2.22; Si 1.24 -0.64 -2.22; Si -2.43 1.36 0.03; Si -2.43 -1.37 -0.03; Si 2.43 -1.36 0.03; Si 2.44 1.36 -0.03; Si 0.00 2.96 0.00; Si 0.00 -2.96 0.00; Nb -1.19 -2.07 -2.19; Nb -1.20 2.07 2.19; Nb 1.20 2.07 -2.19; Nb 1.20 -2.07 2.19"}}, "on the Si site": {"solution energy, eV": {"against pure Si": {"r²SCAN": 0.84, "PBEsol": 0.97, "RPBE": 0.75, "optB86b-vdW": 0.78}, "Nb-rich": {"r²SCAN": 0.04, "PBEsol": -0.02, "RPBE": -0.04, "optB86b-vdW": -0.02}, "Si-rich": {"r²SCAN": 0.84, "PBEsol": 0.97, "RPBE": 0.75, "optB86b-vdW": 0.78}}, "agreement": "r²SCAN, PBEsol, RPBE and optB86b-vdW put its value against pure Si from 0.75 to 0.97 eV, a spread of 26% of r²SCAN's value.", "in r²SCAN": {"guest's nearest atoms' distances, Å": {"Si": [2.53, 2.53, 2.59, 2.71, 2.71, 3.18, 3.18], "Nb": [2.71, 2.71, 2.81, 2.81, 2.88]}, "guest's Bader charge, e": -1.32, "guest's Bader volume, Å³": 18.9, "guest's moment, μB": 0.0, "relaxation volume, Å³": 5.6, "those distances in the perfect crystal, Å": {"Si": [2.56, 2.56, 2.63, 2.84, 2.84, 3.16, 3.16], "Nb": [2.61, 2.61, 2.74, 2.74, 2.84]}, "guest's distance from the site, Å": 0.03, "largest move of a host atom, Å": 0.11, "strain energy of the fixed cell, eV": 0.01, "atoms around the guest (x y z from it, Å)": "Si -1.15 0.63 2.16; Si -0.02 -1.31 -2.16; Si -2.24 -1.30 0.00; Nb 0.02 1.44 -2.29; Nb 1.26 -0.71 2.29; Si 0.10 2.71 0.02; Si 2.40 -1.27 -0.01; Nb -2.42 1.42 -0.01; Nb 0.02 -2.81 0.01; Nb 2.49 1.44 0.00; Si -2.31 -0.01 -2.19; Si -1.17 -1.99 2.19; Si 2.47 0.00 -2.19; Si 1.24 2.14 2.20"}}, "added, as an interstitial": {"solution energy, eV": {"r²SCAN": 2.15, "PBEsol": 2.41, "RPBE": 2.19, "optB86b-vdW": 2.22}, "agreement": "r²SCAN, PBEsol, RPBE and optB86b-vdW put it from 2.15 to 2.41 eV, a spread of 12% of r²SCAN's value.", "in r²SCAN": {"form": "The guest lies off the sites, 1.71 Å from the nearest.", "guest's nearest atoms' distances, Å": {"Si": [2.23, 2.23, 2.23, 2.23], "Nb": [2.75, 2.75, 2.75, 2.75]}, "guest's Bader charge, e": -2.94, "guest's Bader volume, Å³": 22.5, "guest's moment, μB": 0.0, "relaxation volume, Å³": 26.3, "atoms around the guest (x y z from it, Å)": "Si 1.37 -1.10 -1.37; Si -1.37 1.10 -1.37; Si -1.36 -1.10 1.37; Si 1.36 1.10 1.38; Nb 1.20 -2.19 1.14; Nb -1.20 2.19 1.14; Nb 1.20 2.19 -1.14; Nb -1.21 -2.19 -1.15", "strain energy of the fixed cell, eV": 0.17}}}, "compared": {"Nb-rich": {"lowest of these sites": {"r²SCAN": "Si site", "PBEsol": "Si site", "RPBE": "Si site", "optB86b-vdW": "Si site"}, "each route's highest saddle over the guest on its lowest site, eV": {"as an interstitial": {"r²SCAN": 3.81, "PBEsol": 3.95, "RPBE": 3.76, "optB86b-vdW": 3.79}, "by Nb vacancies": {"r²SCAN": 10.33, "PBEsol": 10.14, "RPBE": 9.6, "optB86b-vdW": 9.74}, "by Si vacancies": {"r²SCAN": 2.19, "PBEsol": 2.38, "RPBE": 2.03, "optB86b-vdW": 2.16}}, "lowest of these routes": {"r²SCAN": "by Si vacancies", "PBEsol": "by Si vacancies", "RPBE": "by Si vacancies", "optB86b-vdW": "by Si vacancies"}}, "Si-rich": {"lowest of these sites": {"r²SCAN": "Nb site", "PBEsol": "Nb site", "RPBE": "Nb site", "optB86b-vdW": "Nb site"}, "each route's highest saddle over the guest on its lowest site, eV": {"as an interstitial": {"r²SCAN": 3.54, "PBEsol": 4.24, "RPBE": 3.61, "optB86b-vdW": 3.67}, "by Nb vacancies": {"r²SCAN": 6.85, "PBEsol": 6.48, "RPBE": 6.29, "optB86b-vdW": 6.42}, "by Si vacancies": {"r²SCAN": 3.53, "PBEsol": 4.65, "RPBE": 3.46, "optB86b-vdW": 3.63}}, "lowest of these routes": {"r²SCAN": "by Si vacancies", "PBEsol": "as an interstitial", "RPBE": "by Si vacancies", "optB86b-vdW": "by Si vacancies"}}}, "notes_on_the_results": {"doubts": ["The route by Nb vacancies has doubts, which its own record lists."]}, "run_times": ["r²SCAN relaxation of the perfect supercell, in our DFT code (162 atoms): 75 s on 16 vCPUs (AMD EPYC).", "r²SCAN single points at the full cutoff, on the fine mesh with a search for lower electronic states, and on the coarse mesh, in our DFT code, 6 runs (162 to 163 atoms): 45 to 51 s each on one H100.", "single points in PBEsol, RPBE, optB86b-vdW, in our DFT code, 4 runs (162 to 163 atoms): 13 to 48 s each on one H100.", "relaxations of a reference crystal or molecule in each functional, in our DFT code, 8 runs (1 to 9 atoms): 7 to 84 s each on 8 vCPUs (AMD EPYC, AMD EPYC 9755, Intel Xeon Platinum 8375C).", "a search for single sites' forms with the learned potential PET-OMat-S 1.0, which only proposes structures, 2 runs (162 atoms): 51 to 60 s each on 4 vCPUs (Intel Xeon).", "r²SCAN relaxations of one site, in our DFT code, 2 runs (162 atoms): 162 to 165 s each on 8 vCPUs (AMD EPYC 9755).", "a search for forms and paths with the learned potential PET-OMat-S 1.0, which only proposes structures (163 atoms): 1,050 s on 8 vCPUs (Intel Xeon).", "a stretch of the search for the lowest path, which is many r²SCAN relaxations and elastic bands, in our DFT code (163 atoms): 251 s on one H100."]}